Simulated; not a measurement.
{"formula": "Zr5Fe4Zn", "space_group": "P4/mmm", "property": "relaxed structure and formation energy", "method": {"name": "r²SCAN", "program": "dft", "known_error": "On magnetic metals in our tests, it missed measured formation enthalpies by 0.08 eV per atom and volumes by 2% on average. Its competing phases and elements may have used any of our builds. Put on one zero, their energies agreed within 0.13 meV per atom in nine of ten, but about one magnetic run in fifty ended in another state."}, "notes": ["A learned potential took the relaxation's first steps, and DFT finished it. No distortion of lower symmetry was looked for, except any that an order of spins or orbitals brings, so the crystal may be unstable against one.", "The hull is built from a list of measured and predicted phases of these elements, in the same method. Most of those were relaxed by a learned potential and then loosely by DFT, which in a few left the potential's cell as it was.", "In our tests the cohesive energies of 22 transition metals missed by 0.4 eV per atom on average, and a compound carries its elements' errors in proportion.", "The states at the Fermi level are averaged over about 0.1 eV.", "A label such as Zr1 counts that element's sites, in the structure's order.", "The formation energy is relative to ω-Zr (lower in r²SCAN than its usual form), ferromagnetic bcc Fe and hcp Zn.", "Our list of phases has no other structure of this formula, so none was compared.", "r²SCAN puts the magnetic metals Cr, Fe and Co too low in energy beside many of their compounds, so one that has been made can seem unstable, most of all where that element is among its competing phases. In our tests, the formation energies of CoSb, Co₂P, Zr₂Co, HfCo₂, FeGe, FeSi and Cr₃Si lay about 0.1 to 0.2 eV per atom above measured ones, but those of Pt's alloys with Cr or Fe (CrPt₃, FePt, FePt₃ and Fe₃Pt) lay about as far below.", "r²SCAN can give a metal moments that are too large, or that the real one lacks, and can choose the wrong order."], "structure": {"cell": {"a": 3.229, "c": 16.031}, "sites": [["Zr", "1a", 0, 0, 0], ["Zr", "2g", 0, 0, 0.1953], ["Zr", "2g", 0, 0, 0.3901], ["Fe", "2h", 0.5, 0.5, 0.0981], ["Fe", "2h", 0.5, 0.5, 0.296], ["Zn", "1d", 0.5, 0.5, 0.5]], "relaxed_in": "r²SCAN", "before_relaxation": {"source": "a calculated one from the Alexandria database", "space_group": "P4/mmm", "cell": {"a": 3.203, "c": 16.142}, "sites": [["Zr", "1a", 0, 0, 0], ["Zr", "2g", 0, 0, 0.1953], ["Zr", "2g", 0, 0, 0.3897], ["Fe", "2h", 0.5, 0.5, 0.0976], ["Fe", "2h", 0.5, 0.5, 0.2939], ["Zn", "1d", 0.5, 0.5, 0.5]]}}, "values": {"formation_energy_eV_per_atom": -0.089, "energy_above_hull_meV_per_atom": 95, "cohesive_energy_eV_per_atom": 4.95, "band_gap_eV": 0.0, "states_at_fermi_level_per_eV_per_atom": 0.57, "unenhanced_sommerfeld_coefficient_mJ_per_K2_per_mol_of_atoms": 1.33, "density_g_per_cm3": 7.4, "volume_Å3_per_atom": 16.71, "magnetic_order": "antiferromagnetic", "kind_of_order_is_decided_in_this_method": true, "net_moment_μB_per_formula_unit": 0.0, "dimensions_of_bonding": 3, "is_polar": false, "nearest_neighbours_Å": {"Zr–Fe": 2.74, "Zr–Zn": 2.88}, "neighbours": {"Zr1": "8 Fe at 2.77 Å and 6 Zr (2 at 3.13 and 4 at 3.23 Å)", "Zr2": "8 Fe (4 at 2.76 and 4 at 2.80 Å) and 6 Zr (1 at 3.12, 1 at 3.13 and 4 at 3.23 Å)", "Zr3": "4 Fe at 2.74 Å, 4 Zn at 2.88 Å and 6 Zr (1 at 3.12, 4 at 3.23 and 1 at 3.52 Å)", "Fe1": "8 Zr (4 at 2.76 and 4 at 2.77 Å) and 6 Fe (1 at 3.15, 1 at 3.17 and 4 at 3.23 Å)", "Fe2": "8 Zr (4 at 2.74 and 4 at 2.80 Å), 5 Fe (1 at 3.17 and 4 at 3.23 Å) and 1 Zn at 3.27 Å", "Zn": "8 Zr at 2.88 Å, 4 Zn at 3.23 Å and 2 Fe at 3.27 Å"}, "lowest_mixture_of_other_formulas": [{"formula": "ZrFe2", "space_group": "Fd-3m", "share_of_atoms": 0.6, "formation_energy_eV_per_atom": -0.199, "structure_is_from": "the Materials Project"}, {"formula": "ZrZn", "space_group": "Pm-3m", "share_of_atoms": 0.2, "formation_energy_eV_per_atom": -0.322, "structure_is_from": "the Materials Project"}, {"formula": "Zr", "share_of_atoms": 0.2}], "energy_above_that_mixture_meV_per_atom": 95}, "run_times": {"relaxation_and_ground_state": ["The learned potential PET-OMat, first guess at the structure, which DFT may not use (10 atoms): 9 s on 4 vCPUs (AMD EPYC).", "r²SCAN single point, 4 runs (10 atoms, spin-polarised): from 30 s (50 k-points) to 69 s (288 k-points, light settings) on 4 vCPUs (AMD EPYC), summing to 3.1 min.", "r²SCAN relaxation, 5 runs (spin-polarised): from 12 s (10 atoms, 484 k-points, 5 steps) to 34 s (20 atoms, 128 k-points, 6 steps) on 16 vCPUs (AMD EPYC), summing to 2.2 min.", "r²SCAN single point, 16 runs (10 atoms): from 11 s (288 k-points, light settings) to 52 s (484 k-points, spin-polarised) on 4 vCPUs (AMD EPYC), summing to 7.4 min.", "r²SCAN single point, 27 runs (spin-polarised): from 9 s (20 atoms, 144 k-points, light settings) to 42 s (40 atoms, 108 k-points, light settings) on 16 vCPUs (AMD EPYC), summing to 9.0 min.", "r²SCAN single point with band energies (10 atoms, 484 k-points, bands at 145 k-points, spin-polarised): 34 s on 16 vCPUs (AMD EPYC).", "Together these used 3.8 vCPU-hours."]}}